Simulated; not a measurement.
{"formula": "Ba4Cu3Ge20", "space_group": "Pm-3n", "property": "relaxed structure and ground state", "method": {"name": "r²SCAN+D3", "program": "dft", "in_general": "The crystal is relaxed with density functional theory in a plane-wave PAW code, using r²SCAN+D3, with spin. That is r²SCAN, a meta-GGA functional, with the D3(BJ) correction for dispersion forces. DFT starts from a learned potential's guess (PET-MAD or PET-OMat) where that lies near the starting structure, and from the starting structure too where the guess goes far. A few collinear magnetic orders are tried wherever a moment survives, and the relaxation keeps the starting symmetry unless such an order lowers it. All this is at 0 K, for perfectly ordered crystals, without zero-point energy, spin–orbit coupling or a Hubbard U. D3 adds an attraction between pairs of atoms, whose strength goes by their elements and their numbers of neighbours. It is used with Becke–Johnson damping and without its three-body term. D4 has one, but its pair terms differ too, since they depend on charges and have other fitted numbers. In the binding between layers, chains or molecules, that difference outweighed the triples in about half of 38 crystals that we compared. For some elements the pairs' strength can change abruptly with the number of neighbours, which put steps of up to 75 meV per atom in the energies of their measured crystals as we scaled the cells. Such steps turned up with Cr, Mn, Fe, Co, Ni, Ge, Mo, Tc, Ru, Pd, In, Sn, W, Re, Tl and Pb, though seldom with some of them."}, "notes": ["The dispersion term of r²SCAN+D3 can change abruptly with an atom's number of neighbours. As we scaled measured crystals' cells, this put steps of up to 5 meV per atom in the energies of some with Ge. We didn't check this crystal or its elements' references for such a step. One could make its cell and energy wrong."], "structure": {"cell": {"a": 10.624}, "sites": [["Ba", "2a", 0, 0, 0], ["Ba", "6c", 0.25, 0, 0.5], ["Cu", "6d", 0.25, 0.5, 0], ["Ge", "16i", 0.1832, 0.1832, 0.1832], ["Ge", "24k", 0, 0.1197, 0.3165]], "relaxed_in": "r²SCAN+D3", "starting_structure": "a measured one from the Crystallography Open Database", "before_relaxation": {"space_group": "Pm-3n", "cell": {"a": 10.676}, "sites": [["Ba", "2a", 0, 0, 0], ["Ba", "6c", 0.25, 0, 0.5], ["Cu", "6d", 0.25, 0.5, 0], ["Ge", "16i", 0.1832, 0.1832, 0.1832], ["Ge", "24k", 0, 0.1194, 0.3148]]}}, "values": {"volume_Å3_per_atom": 22.21, "density_g_per_cm3": 6.07, "formation_energy_eV_per_atom": -0.328, "band_gap_eV": 0.0, "magnetic_order": "none"}, "measured": ["Measured at an unlisted temperature: a = 10.676 Å (Johnsen et al., Chemistry of Materials 18, 4633, 2006; COD 4002394). The relaxed volume is 1.4% smaller. In the measured cell, the relaxed fractional coordinates put every atom within 0.02 Å of its measured place."], "notes_on_the_results": {"notes": ["Relaxed Ba₄Cu₃Ge₂₀: space group Pm-3n, 54 atoms in the primitive cell, 22.21 Å³ per atom, 6.07 g/cm³", "Neighbours: Ba1 has 20 Ge (8 at 3.37 and 12 at 3.59 Å). Ba2 has 20 Ge (8 at 3.53, 8 at 3.95 and 4 at 4.10 Å) and 4 Cu at 3.76 Å. Cu has 4 Ge at 2.39 Å and 4 Ba at 3.76 Å. Ge1 has 4 Ge (1 at 2.46 and 3 at 2.50 Å), 4 Ba (1 at 3.37 and 3 at 3.95 Å) and 3 Cu at 3.95 Å [6 more Ge at 3.89 to 3.96 Å]. Ge2 has 1 Cu at 2.39 Å, 3 Ge (2 at 2.50 and 1 at 2.54 Å) and 4 Ba (2 at 3.53, 1 at 3.59 and 1 at 4.10 Å) [7 more Ge at 3.90 to 4.02 Å].", "Formation energy: −0.328 eV per atom, from bcc Ba (space group Im-3m), fcc Cu (space group Fm-3m) and Ge (space group Fd-3m).", "Magnetism: no moments survive from a start with parallel spins.", "Band gap (r²SCAN+D3): none, so it is a metal. Its Fermi level lies about 0.1 eV below a gap of about 0.4 eV, with 2 holes between them for every 54 atoms. The density of states at the Fermi level, averaged over about 0.1 eV, is 0.31 per eV per atom."]}, "run_times": {"this_calculation": ["The learned potential PET-MAD, first guess at the structure, which DFT may not use (54 atoms): 14 s on 4 vCPUs (AMD EPYC).", "r²SCAN+D3 single point, 4 runs (54 atoms): from 32 s (32 k-points, spin-polarised, light settings) to 70 s (5×5×5 k-mesh) on 16 vCPUs (Intel Xeon), summing to 3.0 min.", "r²SCAN+D3 relaxation (54 atoms, 32 k-points, 5 steps): 39 s on 16 vCPUs (Intel Xeon).", "r²SCAN+D3 single point with band energies (54 atoms, 54 k-points, bands at 19 k-points): 44 s on 16 vCPUs (Intel Xeon).", "s-dftd3, D3 dispersion energies at several volumes (54 atoms): 1 s on 4 vCPUs (AMD EPYC).", "Together these used 71 vCPU-minutes."]}}